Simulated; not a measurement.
{"conductor": "Cu3Al (space group Pmmn)", "space_group": "Pmmn (59)", "shape": "a free-standing wire along [010]", "atoms_in_the_bare_cut's_repeat": "Al3Cu9", "nominal_diameter_nm_at_r²SCAN's_lattice": 0.6, "series": ["The wires of Cu3Al (space group Pmmn) along [010]"], "about": "The ballistic conductance counts the channels that are open along the current, with the atoms at rest. It's the most that this perfect periodic structure could pass, with ideal contacts, and isn't a resistivity: a real line conducts far less once it's longer than a mean free path, and roughness can scatter its surface's states most.", "method": "Plane-wave PAW DFT in VASP, in r²SCAN, PBEsol and RPBE, at 450 eV, with the datasets Al and Cu, about 11 Å of vacuum and no dipole correction. The structure is r²SCAN's, and in PBEsol and RPBE it's scaled evenly to that method's own bulk volume, without being relaxed again. The self-consistent run, which gives the work function, has a Gaussian smearing of 0.06 eV, and k-points that span 60 Å or more. In its fixed potential we took the bands and their slopes at 53 k-points in r²SCAN, on a mesh that is 5 times as fine near the Fermi level. Our own script then continued each level linearly across its cell of that mesh, found the chemical potential at 300 K, and averaged the number of open channels over the electrons' energies. The bulk's values are calculated likewise, along the same direction. The nominal diameter and cross-section are those of a cylinder that holds the conductor's atoms at the bulk's mean volume for an atom. The excess energy is at 0 K, over as much of the bulk crystal as its atoms make. 1 fΩ m² is 10⁻¹⁵ Ω m², and one quantum is 77.5 µS.", "structure_found_by": "Of the round cuts of about this diameter through the crystal, we took the one that breaks the fewest bonds for its girth and keeps near the formula, by a count of bonds and not by DFT. It keeps r²SCAN's bulk lattice along its axis, in the shortest repeat. PBEsol relaxed all its atoms, both as cut and from a shaken start with no symmetry. The shaken one ended 0.307 eV lower, and r²SCAN then relaxed that. Longer repeats and other packings weren't searched, so it needn't be the lowest form, and a real wire might reconstruct or break up. r²SCAN's relaxation has 0.1 eV of smearing, and k-points that span 80 Å or more. With those it also tried a start with parallel moments and one with mixed signs. No moment of 0.1 μB stayed that lowers the cell by 3 meV, so the final runs start with no spin. r²SCAN was also searched again with its final run's settings, from parallel and mixed moments, and the lowest settled state is taken if it's over 3 meV lower, in that method alone and with no further relaxation.", "tests": "Our sums gave free electrons' exact conductance within 1% in one, two and three dimensions, but they can miscount at a node or a small gap, usually upwards, unless the mesh there is very fine. Several metals' bulk conductances are within about 1% of those that a second code, our DFT code, gave by another method, and CoSi's and CuAl2's within 3%. A finer mesh moved most tested bulks' by at most about 1%. In six wires, of Cu, Ru, Mo, NiAl, CoSi and NbAs, a cutoff of 600 eV, 5 Å more vacuum or denser k-points in the self-consistent run moved r²SCAN's conductance by at most 1.3%, its excess energy by 0.2% and its work function by 0.09 eV (2%). Two other settings matter more. ", "lab_check": "The conductance hasn't been checked against measurements. The work functions missed our check, on 24 clean faces of ten elements, in films of 1.5 nm or more, against Derry, Kern and Worth's recommended values (as arXiv:1902.07811 quotes them). On average r²SCAN's were 0.28 eV (5.9%) off, PBEsol's 0.20 eV (4.2%) and RPBE's 0.41 eV (8.7%), mostly too low, where our mark was 5%. Their changes between faces were 38 to 43% off, against a mark of 35%, though about 89% had the right sign.", "doubts": ["Some of these results are doubtful; see the notes after them."], "results": {"r²SCAN": {"ballistic_conductance_along": {"[010]": {"in_quanta_of_2e2_over_h": 4.61, "per_area_of_the_cross_section_per_fOhm_m2": 1.27, "the_bulk's_per_fOhm_m2": 0.942, "over_the_bulk's": 1.35, "quanta_with_the_chemical_potential_shifted_by_eV": {"-0.2": 3.5, "-0.1": 4.3, "+0.1": 4.04, "+0.2": 4.62}, "conductivity_over_the_bulk's_if_all_states_had_one_lifetime": 0.969}}, "density_of_states_at_the_chemical_potential_per_eV_and_atom_of_the_conductor": 0.508, "the_bulk's_density_of_states": 0.305, "work_function_eV": 4.29, "excess_energy_eV_per_atom": 0.899, "excess_energy_per_nominal_surface_J_m2": 1.79}, "PBEsol": {"lengths_scaled_by": 0.998, "ballistic_conductance_along": {"[010]": {"in_quanta_of_2e2_over_h": 4.56, "per_area_of_the_cross_section_per_fOhm_m2": 1.26, "the_bulk's_per_fOhm_m2": 0.96, "over_the_bulk's": 1.32, "quanta_with_the_chemical_potential_shifted_by_eV": {"-0.2": 3.24, "-0.1": 4.42, "+0.1": 4.06, "+0.2": 4.96}, "conductivity_over_the_bulk's_if_all_states_had_one_lifetime": 0.968}}, "density_of_states_at_the_chemical_potential_per_eV_and_atom_of_the_conductor": 0.489, "the_bulk's_density_of_states": 0.322, "work_function_eV": 4.34, "excess_energy_eV_per_atom": 0.921, "excess_energy_per_nominal_surface_J_m2": 1.84}, "RPBE": {"lengths_scaled_by": 1.0232, "ballistic_conductance_along": {"[010]": {"in_quanta_of_2e2_over_h": 4.36, "per_area_of_the_cross_section_per_fOhm_m2": 1.15, "the_bulk's_per_fOhm_m2": 0.953, "over_the_bulk's": 1.2, "quanta_with_the_chemical_potential_shifted_by_eV": {"-0.2": 3.42, "-0.1": 4.08, "+0.1": 4.25, "+0.2": 5.63}, "conductivity_over_the_bulk's_if_all_states_had_one_lifetime": 0.903}}, "density_of_states_at_the_chemical_potential_per_eV_and_atom_of_the_conductor": 0.506, "the_bulk's_density_of_states": 0.336, "work_function_eV": 4.1, "excess_energy_eV_per_atom": 0.68, "excess_energy_per_nominal_surface_J_m2": 1.29}}, "agreement_on_the_conductance_per_area": {"[010]": {"range_across_methods_as_percent_of_their_mean": 10, "it_is": "above the bulk's in every method"}}, "inside_the_wire": {"about": "In r²SCAN. The shares of the conductance along [010] weigh each state by its projections on the atoms' spheres, which favour d orbitals.", "a_bond_joins_atoms_of_the_ideal_cut_within_A": 3.08, "percent_of_the_bulk's_bonds_lost": 39, "mean_change_in_a_bond's_length_percent": 1.2, "widest_distance_across_between_nuclei_A": 4.6, "percent_of_atoms_that_lost_a_bond": 100, "percent_of_the_conductance_on_those": 100}, "structure_in_r²SCAN": {"repeat_A": [[5.1371, 0.0, 0.0]], "currents'_directions": {"[010]": [1.0, 0.0, 0.0]}, "atoms_A": [["Cu", 1.264, 3.991, 5.373], ["Cu", 3.874, 3.991, 5.374], ["Cu", 2.57, 4.002, 7.961], ["Al", 0.001, 4.004, 7.699], ["Cu", 1.281, 6.074, 8.084], ["Cu", 1.281, 1.937, 8.115], ["Cu", 3.854, 6.075, 8.083], ["Cu", 3.865, 1.937, 8.114], ["Cu", -0.001, 5.988, 6.004], ["Cu", 0.003, 2.003, 6.03], ["Al", 2.567, 5.944, 6.004], ["Al", 2.57, 2.048, 6.036]]}, "notes_on_the_results": {"doubts": ["An atom moved by 0.9 Å from the ideal cut, so this has partly rebuilt itself, and may no longer have the named faces or the crystal's packing."]}, "run_times": ["r²SCAN relaxation of a bulk crystal, in VASP, 2 runs (8 atoms): 101 to 342 s each on 16 vCPUs (AMD EPYC, Intel Xeon).", "r²SCAN bands of a bulk crystal, in VASP (8 atoms): 1,508 s on 32 vCPUs (AMD EPYC).", "PBEsol relaxation of a bulk crystal, in VASP, 2 runs (8 atoms): 50 to 283 s each on 16 vCPUs (AMD EPYC).", "PBEsol bands of a bulk crystal, in VASP (8 atoms): 558 s on 32 vCPUs (AMD EPYC).", "RPBE relaxation of a bulk crystal, in VASP, 2 runs (8 atoms): 68 to 241 s each on 16 vCPUs (AMD EPYC).", "RPBE bands of a bulk crystal, in VASP (8 atoms): 674 s on 32 vCPUs (AMD EPYC).", "PBEsol relaxation of a wire, in VASP, which ended unfinished (12 atoms): 393 s on 32 vCPUs (AMD EPYC).", "PBEsol relaxation of a wire, in VASP, 2 runs (12 atoms): 132 to 301 s each on 32 vCPUs (AMD EPYC).", "r²SCAN relaxation of a wire, in VASP (12 atoms): 291 s on 32 vCPUs (AMD EPYC).", "r²SCAN single point of a wire, in VASP, 4 runs (12 atoms): 151 to 290 s each on 32 vCPUs (AMD EPYC).", "r²SCAN bands of a wire, in VASP (12 atoms): 378 s on 32 vCPUs (Intel Xeon).", "r²SCAN single point of a bulk crystal, in VASP (8 atoms): 885 s on 16 vCPUs (Intel Xeon).", "PBEsol bands of a wire, in VASP (12 atoms): 223 s on 32 vCPUs (AMD EPYC).", "PBEsol single point of a bulk crystal, in VASP (8 atoms): 197 s on 16 vCPUs (AMD EPYC).", "RPBE bands of a wire, in VASP (12 atoms): 348 s on 32 vCPUs (AMD EPYC).", "RPBE single point of a bulk crystal, in VASP (8 atoms): 143 s on 16 vCPUs (AMD EPYC)."]}